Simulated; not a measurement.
{"formula": "Rb8IBr4Cl3", "space_group": "R-3m", "property": "effective masses", "method": {"name": "r²SCAN+rVV10 without spin–orbit coupling or phonons, as the bare bands' conductivity masses, averaged over each edge's carriers at 300 K", "program": "The DFT code and BoltzTraP2 26.3.1", "known_error": "We have no test on bands as narrow as its holes', whose masses depend strongly on the functional, and whose real carriers often hop as small polarons, while in our tests the electrons' masses of 12 semiconductors were 8% off HSE06's."}, "notes": ["A carrier's mass is the harmonic mean over directions.", "The distance to the next band is the least at one k-point, among the states within 0.1 eV of the edge.", "A density-of-states mass gives the effective density of states at 300 K, and can lie under the conductivity mass where a band isn't parabolic.", "Spin–orbit coupling on its heavy atoms can change the masses markedly.", "The calculated cell is nearly 4 copies of a smaller one. That folds the bands, so the next band can be the same one, brought from another wavevector.", "The remaining notes are on the crystal's structure and ground state.", "The gap of a halide in r²SCAN+rVV10 is typically 25 to 35% too narrow, by our tests.", "With spin–orbit coupling a gap in r²SCAN+rVV10 is usually too narrow, so it needn't be nearer the real one than the gap without."], "values": {"electron_mass_mₑ": 0.4, "electron_density_of_states_mass_mₑ": 0.39, "effective_density_of_conduction_states_at_300_K_per_cm3": 6.2e+18, "distance_to_the_next_conduction_band_eV": 0.95, "hole_mass_mₑ": 5.5, "hole_masses_by_direction_mₑ": {"in the ab plane": 8.8, "along c": 3.2}, "hole_density_of_states_mass_mₑ": 4.3, "effective_density_of_valence_states_at_300_K_per_cm3": 2.2e+20, "distance_to_the_next_valence_band_eV": 0.04}, "structure": {"cell": {"a": 9.623, "c": 23.568}, "sites": [["Rb", "6c", 0, 0, 0.2538], ["Rb", "18h", 0.1599, 0.8401, 0.5842], ["I", "3a", 0, 0, 0], ["Br", "3b", 0, 0, 0.5], ["Br", "9d", 0.5, 0, 0.5], ["Cl", "9e", 0.5, 0, 0]], "relaxed_in": "r²SCAN+rVV10", "starting_structure": "a calculated one from the Alexandria database"}, "ground_state": {"method": "r²SCAN+rVV10", "program": "dft", "energy_above_hull_meV_per_atom": 18, "magnetic_order": "none"}, "run_times": {"this_property": ["r²SCAN+rVV10 single point with band energies, 5 runs (16 atoms, 16 k-points): from 7 s (bands at 16 k-points) to 60 s (bands at 320 k-points) on 16 vCPUs (Intel Xeon), summing to 3.0 min.", "BoltzTraP2, band interpolation and Boltzmann transport (16 atoms, 10 bands, 133 irreducible k-points): 4 s on 4 vCPUs (Intel Xeon).", "Together these used 49 vCPU-minutes."]}}